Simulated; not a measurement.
{"formula": "La4As3", "space_group": "I-43d", "property": "pair of antisites", "of": {"defect": "As and La on each other's sites", "charge": 0}, "method": {"name": "r²SCAN+rVV10 supercell, relaxed in a fixed cell", "program": "dft", "known_error": "It wasn't checked against measurement; in our tests larger cells changed it by up to 0.52 eV, and may change it by more where the two atoms aren't neighbours or leave their sites."}, "notes": ["Two nearby atoms of unlike elements, from among As and La, were exchanged in a supercell of 56 atoms that repeats every 13.0 Å, and all atoms were relaxed in the fixed cell."], "values": {"energy_to_exchange_two_nearby_atoms_eV": 5.18}, "structure": {"cell": {"a": 9.18}, "sites": [["La", "16c", 0.0678, 0.0678, 0.0678], ["As", "12a", 0.375, 0, 0.25]], "relaxed_in": "r²SCAN+rVV10", "starting_structure": "a calculated one from the Materials Project"}, "ground_state": {"method": "r²SCAN+rVV10", "program": "dft", "energy_above_hull_meV_per_atom": 21, "magnetic_order": "none"}, "notes_on_the_results": {"notes": ["The cheapest pair is As–La (3.03 Å), whose exchange takes 5.18 eV.", "The mean distance to the atoms that were nearest to each site goes from 3.18 to 3.26 Å with La on As's site (7 La and 1 As, which end at 2.85 to 3.72 Å) and from 3.18 to 3.66 Å with As on La's site (1 La and 5 As, which end at 2.56 to 4.70 Å). Those atoms are each site's nearest before the swap, and needn't be so afterwards. The distances that shorten by 0.4 Å or more, to under 3.6 Å, are 2 As–La from 4.35 to 3.08 Å, 1 As–La from 3.57 to 3.11 Å, 1 As–La from 3.98 to 3.41 Å and 1 As–As from 3.03 to 2.56 Å. One As atom moves by 1.5 Å.", "A learned potential (PET-OMat) gave DFT its first guesses, and found no other low minimum by pushing the atoms around this pair, leaving aside any in which it goes back. Also relaxed: As–La (3.34 Å), 0.28 eV higher. That comparison is only on the relaxation's coarser k-points."]}, "run_times": {"this_property": ["The learned potential PET-OMat, relaxations of a supercell with an antisite pair (56 atoms, 2 defect positions): 45 s on 16 vCPUs (AMD EPYC).", "r²SCAN+rVV10 relaxation in a fixed cell, 3 runs (56 atoms, 16 k-points): from 2.4 min (5 steps) to 8.9 min (12 steps) on 16 vCPUs (Intel Xeon), summing to 18 min.", "r²SCAN+rVV10 single point, 2 runs: 22 s (14 atoms, 500 k-points) and 15 min (56 atoms, 5×5×5 k-mesh) on 16 vCPUs (Intel Xeon).", "r²SCAN+rVV10 single point (14 atoms, 4×4×4 k-mesh): 17 s on 4 vCPUs (Intel Xeon).", "Together these used 9.0 vCPU-hours.", "Its runs, timed or not, include those on the perfect crystal."]}}